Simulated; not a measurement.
{"formula": "Sc2PdAl3", "space_group": "P6_3/mmc", "property": "plasma frequency and Fermi velocity", "method": {"name": "r²SCAN", "program": "The DFT code and BoltzTraP2 26.3.1", "known_error": "In our tests on 28 metals, its plasma frequencies missed the measured ones by 13% in the median and were mostly too high, most of all in the magnets Fe and FeSn, at 1.7 and 2.6 times the measured."}, "notes": ["BoltzTraP2 interpolated the bands from 1368 irreducible k-points. The sums over the Fermi surface are at 300 K, without spin–orbit coupling. The plasma frequency is Drude's, unscreened. All electrons are taken to have one mean free path λ, which isn't calculated. Correlations that make electrons heavier are left out.", "These are the figures of the magnetic order that is given, and can change much with that order."], "caution": "The crystal's structure or ground state is in some doubt; see the notes after the results.", "structure": {"cell": {"a": 5.349, "c": 8.447}, "sites": [["Sc", "4f", "1/3", "2/3", 0.0642], ["Pd", "2a", 0, 0, 0], ["Al", "6h", 0.8315, 0.663, 0.25]], "relaxed_in": "r²SCAN", "starting_structure": "a calculated one from the Open Quantum Materials Database"}, "values": {"plasma_frequency_eV": 2.83, "rms_fermi_velocity_1e5_m_per_s": 2.97, "resistivity_times_mean_free_path_1e-16_ohm_m2": 19.9, "lowest_plasma_frequency_eV": 2.5, "highest_plasma_frequency_eV": 3.39, "resistivity_times_mean_free_path_along_best_axis_1e-16_ohm_m2": 13.4, "resistivity_times_mean_free_path_along_worst_axis_1e-16_ohm_m2": 26.3, "spin_polarisation_of_current_percent": 52}, "ground_state": {"method": "r²SCAN", "program": "dft", "energy_above_hull_meV_per_atom": 0, "magnetic_order": "ferromagnetic", "kind_of_order_is_decided_in_this_method": false}, "notes_on_the_results": {"notes": ["The plasma frequency is 2.50 eV in the ab plane and 3.39 along c, with a root mean square of 2.83.", "The resistivity times λ is 26.3 × 10⁻¹⁶ Ω m² in the ab plane and 13.4 along c, with a harmonic mean of 19.9.", "The mean plasma frequency is 2.46 eV for the majority spin and 1.39 eV for the minority spin, which add in squares. In these sums the two spins have 0.47 and 0.14 states per eV and atom, with root-mean-square velocities of 2.95 and 3.04 × 10⁵ m/s. With one relaxation time, the current's spin polarisation is 52%, in favour of the majority spin.", "The remaining notes are on the crystal's structure and ground state.", "The magnetic order is undecided, since the lowest states are too close to rank with confidence. DFT often gives a metal weak moments that the real one lacks, so this one's may not be real."]}, "run_times": {"this_property": ["r²SCAN single point with band energies, 10 runs (12 atoms, 600 k-points, spin-polarised): from 24 s (bands at 198 k-points) to 99 s (bands at 684 k-points) on 16 vCPUs (Intel Xeon), summing to 7.5 min.", "BoltzTraP2, band interpolation and Boltzmann transport, 5 runs (12 atoms, 15 bands): from 5 s (48 irreducible k-points) to 26 s (1,368 irreducible k-points) on 4 vCPUs, summing to 51 s.", "Together these used 2.1 vCPU-hours."]}}